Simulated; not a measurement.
{"formula": "Y3Pd7Ge2", "space_group": "I4/mmm", "property": "relaxed structure and formation energy", "method": {"name": "r²SCAN", "program": "dft", "known_error": "On alloys and other crystals with few anions or none in our tests, it missed measured formation enthalpies by 0.05 eV per atom and volumes by 1.5% on average. Its competing phases and elements may have used any of our builds. Put on one zero, their energies agreed within 0.13 meV per atom in nine of ten, but about one magnetic run in fifty ended in another state."}, "notes": ["A learned potential took the relaxation's first steps, and DFT finished it. No distortion of lower symmetry was looked for, except any that an order of spins or orbitals brings, so the crystal may be unstable against one.", "The hull is built from a list of measured and predicted phases of these elements, in the same method. Most of those were relaxed by a learned potential and then loosely by DFT, which in a few left the potential's cell as it was.", "In our tests the cohesive energies of 22 transition metals missed by 0.4 eV per atom on average, and a compound carries its elements' errors in proportion.", "The states at the Fermi level are averaged over about 0.1 eV.", "A label such as Y1 counts that element's sites, in the structure's order.", "The formation energy is relative to hcp Y (ferromagnetic in r²SCAN, unlike the real metal; the moments lower that metal by about 40 meV per Y atom), fcc Pd (ferromagnetic in r²SCAN, unlike the real metal; the moments lower that metal by about 10 meV per Pd atom) and diamond Ge.", "Our list of phases has no other structure of this formula, so none was compared."], "structure": {"cell": {"a": 4.016, "c": 27.361}, "sites": [["Y", "2a", 0, 0, 0], ["Y", "4e", 0, 0, 0.1745], ["Pd", "2b", 0, 0, 0.5], ["Pd", "4e", 0, 0, 0.2779], ["Pd", "8g", 0, 0.5, 0.0782], ["Ge", "4e", 0, 0, 0.3692]], "relaxed_in": "r²SCAN", "before_relaxation": {"source": "a calculated one from the Alexandria database", "space_group": "I4/mmm", "cell": {"a": 4.049, "c": 27.524}, "sites": [["Y", "2a", 0, 0, 0], ["Y", "4e", 0, 0, 0.1739], ["Pd", "2b", 0, 0, 0.5], ["Pd", "4e", 0, 0, 0.2777], ["Pd", "8g", 0, 0.5, 0.0784], ["Ge", "4e", 0, 0, 0.3688]]}}, "values": {"formation_energy_eV_per_atom": -0.84, "energy_above_hull_meV_per_atom": 79, "cohesive_energy_eV_per_atom": 4.91, "band_gap_eV": 0.0, "states_at_fermi_level_per_eV_per_atom": 0.51, "unenhanced_sommerfeld_coefficient_mJ_per_K2_per_mol_of_atoms": 1.21, "density_g_per_cm3": 8.7, "volume_Å3_per_atom": 18.39, "magnetic_order": "none", "dimensions_of_bonding": 3, "is_polar": false, "nearest_neighbours_Å": {"Pd–Ge": 2.47, "Y–Pd": 2.83}, "neighbours": {"Y1": "12 Pd (4 at 2.84 and 8 at 2.93 Å) [cuboctahedron]", "Y2": "9 Pd (1 at 2.83, 4 at 3.12 and 4 at 3.31 Å) and 4 Ge at 3.08 Å", "Pd1": "4 Y at 2.84 Å and 8 Pd at 2.93 Å [cuboctahedron]", "Pd2": "1 Ge at 2.50 Å, 5 Y (1 at 2.83 and 4 at 3.12 Å) and 4 Pd at 3.23 Å", "Pd3": "2 Ge at 2.47 Å (109° apart), 6 Pd (4 at 2.84 and 2 at 2.93 Å) and 4 Y (2 at 2.93 and 2 at 3.31 Å)", "Ge": "5 Pd (4 at 2.47 and 1 at 2.50 Å) and 4 Y at 3.08 Å"}, "lowest_mixture_of_other_formulas": [{"formula": "YPd2Ge", "space_group": "Pnma", "share_of_atoms": 0.667, "formation_energy_eV_per_atom": -0.938, "structure_is_from": "the Materials Project"}, {"formula": "YPd3", "space_group": "Pm-3m", "share_of_atoms": 0.333, "formation_energy_eV_per_atom": -0.883, "structure_is_from": "the Materials Project"}], "energy_above_that_mixture_meV_per_atom": 79}, "notes_on_the_results": {"notes": ["No lower state came from starting with parallel or opposed spins."]}, "run_times": {"relaxation_and_ground_state": ["The learned potential PET-MAD, first guess at the structure, which DFT may not use (12 atoms): 11 s on 4 vCPUs (AMD EPYC).", "r²SCAN single point, 9 runs (12 atoms): from 14 s (144 k-points, light settings) to 36 s (144 k-points, spin-polarised, light settings) on 4 vCPUs (Intel Xeon), summing to 3.8 min.", "r²SCAN single point, 2 runs (24 atoms, 72 k-points, spin-polarised, light settings): 24 s each on 16 vCPUs (Intel Xeon).", "r²SCAN relaxation (12 atoms, 243 k-points, 5 steps): 16 s on 16 vCPUs (Intel Xeon).", "r²SCAN single point with band energies (12 atoms, 200 k-points, bands at 106 k-points): 17 s on 16 vCPUs (Intel Xeon).", "Together these used 37 vCPU-minutes."]}}